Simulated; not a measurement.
{"formula": "Ca3Pt2Si4", "space_group": "C2/m", "property": "relaxed structure and formation energy", "method": {"name": "r²SCAN", "program": "dft", "known_error": "On alloys and other crystals with few anions or none in our tests, it missed measured formation enthalpies by 0.05 eV per atom and volumes by 1.5% on average. Its competing phases and elements may have used any of our builds. Put on one zero, their energies agreed within 0.13 meV per atom in nine of ten, but about one magnetic run in fifty ended in another state."}, "notes": ["The values with spin–orbit coupling rest on a further run, with no atom moved. All the others leave it out.", "The hull is built from a list of measured and predicted phases of these elements, in the same method. Most of those were relaxed by a learned potential and then loosely by DFT, which in a few left the potential's cell as it was.", "In our tests the cohesive energies of 22 transition metals missed by 0.4 eV per atom on average, and a compound carries its elements' errors in proportion.", "The states at the Fermi level are averaged over about 0.1 eV.", "A label such as Ca1 counts that element's sites, in the structure's order.", "The formation energy is relative to fcc Ca, fcc Pt and diamond Si."], "structure": {"cell": {"a": 10.955, "b": 4.059, "c": 8.647, "beta": 108.67}, "sites": [["Ca", "2a", 0, 0, 0], ["Ca", "4i", 0.3915, 0, 0.3138], ["Pt", "4i", 0.3292, 0, 0.6932], ["Si", "4i", 0.1416, 0, 0.4322], ["Si", "4i", 0.2786, 0, 0.9397]], "relaxed_in": "r²SCAN", "before_relaxation": {"source": "a calculated one from the Alexandria database", "space_group": "C2/m", "cell": {"a": 10.782, "b": 4.174, "c": 8.505, "beta": 107.64}, "sites": [["Ca", "2a", 0, 0, 0], ["Ca", "4i", 0.3859, 0, 0.3105], ["Pt", "4i", 0.3311, 0, 0.686], ["Si", "4i", 0.1288, 0, 0.4304], ["Si", "4i", 0.277, 0, 0.9387]]}}, "values": {"formation_energy_eV_per_atom": -0.837, "energy_above_hull_meV_per_atom": 85, "cohesive_energy_eV_per_atom": 4.87, "band_gap_eV": 0.0, "states_at_fermi_level_per_eV_per_atom": 0.38, "unenhanced_sommerfeld_coefficient_mJ_per_K2_per_mol_of_atoms": 0.9, "density_g_per_cm3": 5.68, "volume_Å3_per_atom": 20.24, "magnetic_order": "none", "formation_energy_with_spin_orbit_eV_per_atom": -0.832, "band_gap_with_spin_orbit_eV": 0.0, "states_at_fermi_level_with_spin_orbit_per_eV_per_atom": 0.38, "dimensions_of_bonding": 3, "is_polar": false, "nearest_neighbours_Å": {"Pt–Si": 2.37, "Ca–Si": 3.07}, "neighbours": {"Ca1": "8 Si (4 at 3.08, 2 at 3.26 and 2 at 3.56 Å), 4 Pt at 3.39 Å and 4 Ca at 3.87 Å", "Ca2": "8 Si at 3.07 to 3.30 Å, 3 Pt (1 at 3.08 and 2 at 3.14 Å) and 3 Ca (1 at 3.33 and 2 at 3.87 Å) [1 more Pt at 3.56 Å]", "Pt": "4 Si (3 at 2.37 and 1 at 2.52 Å) and 5 Ca (1 at 3.08, 2 at 3.14 and 2 at 3.39 Å)", "Si1": "3 Pt (2 at 2.37 and 1 at 2.52 Å), 2 Si at 3.06 Å and 6 Ca at 3.10 to 3.56 Å", "Si2": "1 Pt at 2.37 Å, 2 Si at 2.45 Å and 6 Ca at 3.07 to 3.26 Å"}, "shortest_distances_of_other_pairs_Å": {"Pt–Pt": 3.82}, "lowest_mixture_of_other_formulas": [{"formula": "Ca2PtSi3", "space_group": "P6/mmm", "share_of_atoms": 0.667, "formation_energy_eV_per_atom": -0.848, "structure_is_by_analogy": true}, {"formula": "CaPtSi", "space_group": "P2_13", "share_of_atoms": 0.333, "formation_energy_eV_per_atom": -1.071, "structure_is_from": "the Materials Project"}], "energy_above_that_mixture_meV_per_atom": 85}, "notes_on_the_results": {"notes": ["DFT reaches this structure both by itself and after a learned potential has taken the relaxation's first steps. No distortion of lower symmetry was looked for, except any that an order of spins or orbitals brings, so the crystal may be unstable against one.", "Another structure of this formula, one from Alexandria in space group C2/m too but with its atoms arranged differently, lies 74 meV per atom below the crystal. That structure has a formation energy of −0.912 eV per atom and 21.0 Å³ per atom, and is listed with 9 atoms in its primitive cell. On its own mesh of k-points, that structure's gap is zero in r²SCAN.", "No moments survive from a start with parallel spins."]}, "run_times": {"relaxation_and_ground_state": ["The learned potential PET-MAD, first guess at the structure, which DFT may not use (9 atoms): 7 s on 4 vCPUs (AMD EPYC).", "r²SCAN single point, 3 runs (9 atoms): from 14 s (200 k-points, light settings) to 22 s (60 k-points, spin-polarised) on 4 vCPUs (Intel Xeon), summing to 58 s.", "r²SCAN single point, 2 runs (9 atoms): 14 s (200 k-points, spin-polarised, light settings) and 15 s (480 k-points) on 16 vCPUs (Intel Xeon).", "r²SCAN relaxation, 2 runs (9 atoms, 6 steps): 9 s (100 k-points) and 20 s (240 k-points) on 16 vCPUs (Intel Xeon).", "r²SCAN single point with band energies (9 atoms, 240 k-points, bands at 369 k-points): 20 s on 16 vCPUs (Intel Xeon).", "r²SCAN single point with density of states (9 atoms, 98 k-points, 784-point k-mesh for the density of states): 10 s on 16 vCPUs (Intel Xeon).", "r²SCAN+SOC single point with density of states (9 atoms, 98 k-points, 784-point k-mesh for the density of states): 24 s on 16 vCPUs (Intel Xeon).", "Together these used 34 vCPU-minutes."]}}